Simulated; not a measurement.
{"formula": "LaYSc2", "space_group": "Fm-3m", "property": "orbital make-up of the electronic states", "method": {"name": "r²SCAN, with Löwdin's projections of the states", "program": "our DFT code", "known_error": "In our tests on 61 crystals, our DFT code and VASP agreed within 0.05 eV on a centre and 1 point on a share nine times in ten, but another choice of orbitals often changes a share by 10 to 60% of itself, and typically moves a centre by 0.1 eV, or by 0.3 for an early metal's d and 0.7 for a metal's p."}, "notes": ["Our DFT code projects the states on free atoms' orbitals, made orthogonal by Löwdin's method, and our own script averages over energy, so counts and shares are approximate.", "A shell's centre is the mean energy of the middle 80% of its filled states, over all its element's atoms, and its marks are the means around their 10% and 90% points. Its count includes its share of the bonds, so a formally empty shell has one too.", "Energies are from the Fermi level, and states are counted down to −12 eV, or −17 for La 5d, Y 4d and Sc 3d. A shell may have gaps between its marks, so its centre is a mean and needn't be a level. Weight in a distant band can pull a mark far out, and the centre too.", "Densities of states are of both spins, and are converged to about 5%, except beside narrow peaks and in dips. Those at the Fermi level are averaged over about 0.1 eV, so beside a steep edge they take in its tail.", "The rest of the states lies in shells that aren't named, such as most elements' outer s, or in no orbital, as between the atoms. Most metals' empty p shells aren't projected on, so their neighbours' counts and shares take in part of that weight.", "The d shells of La, Y and Sc are wide enough to take in part of the neighbours' states, so their weight in the filled states and at the Fermi level can be too high.", "The f shell of La is empty in the free atom, so its count is mixed in from other states, and its weight in the filled states and at the Fermi level depends much on the projection."], "caution": "The crystal's structure or ground state is in some doubt; see the notes after the results.", "values": {"filled_shells": {"La 5d": {"electrons_per_atom": 2.8, "centre_eV": -1.1, "lower_mark_eV": -2.2, "upper_mark_eV": -0.2}, "La 4f": {"electrons_per_atom": 0.1, "centre_eV": -0.39, "lower_mark_eV": -1.1, "upper_mark_eV": -0.1}, "Y 4d": {"electrons_per_atom": 2.2, "centre_eV": -0.89, "lower_mark_eV": -2.1, "upper_mark_eV": -0.2}, "Sc 3d": {"electrons_per_atom": 1.6, "centre_eV": -0.83, "lower_mark_eV": -1.9, "upper_mark_eV": -0.1}}, "states_at_the_fermi_level_per_eV_per_atom": 1.16, "mean_states_per_eV_per_atom_in_ranges_from_the_fermi_level": {"−1.5 to 0 eV": 1.26, "−0.3 to 0 eV": 1.38, "0 to 0.3 eV": 1.11, "0 to 1.5 eV": 1.83}, "shares_at_the_fermi_level_percent": {"Sc 3d": 43, "Y 4d": 20, "La 5d": 20, "La 4f": 4, "the rest": 12}, "states_at_the_fermi_level_per_eV_per_atom_of_its_element": {"La 5d": 0.94, "La 4f": 0.18, "Y 4d": 0.95, "Sc 3d": 1.0}}, "structure": {"cell": {"a": 7.818}, "sites": [["La", "4a", 0, 0, 0], ["Y", "4b", 0.5, 0.5, 0.5], ["Sc", "8c", 0.25, 0.25, 0.25]], "relaxed_in": "r²SCAN", "starting_structure": "a calculated one from the Alexandria database"}, "ground_state": {"method": "r²SCAN", "program": "our DFT code", "energy_above_hull_meV_per_atom": 84, "magnetic_order": "none"}, "notes_on_the_results": {"notes": ["Within 1.5 eV of the Fermi level the density of states, per eV and atom and averaged over about 0.1 eV, is highest (3.34) at +0.60 eV. It stays above half of that from +0.38 to +1.13 eV. Within 1.5 eV of the Fermi level it is lowest (0.86) at the upper end of that range.", "The remaining notes are on the crystal's structure and ground state.", "The crystal's relaxation moved far from the starting structure.", "The crystal's relaxation began in space group I4/mmm with 4 atoms in the primitive cell, and ended within 0.03 Å of the higher symmetry of space group Fm-3m."]}, "run_times": {"this_property": ["Our DFT code, r²SCAN single point with density of states (4 atoms, 8×8×8 k-mesh, 15×15×15 k-mesh for the density of states): 20 s on 4 vCPUs (Intel Xeon)."]}}